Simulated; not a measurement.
{"formula": "NbW2MoB4", "space_group": "Amm2", "property": "electric field gradients and quadrupole couplings", "method": {"name": "r²SCAN", "program": "dft", "known_error": "In our tests on 74 crystals, 83 quadrupole couplings of various elements lay typically 10% from the measured ones, and within 25% four times in five, though small ones can be far off."}, "notes": ["The gradients are for atoms at rest. Vzz is the tensor's principal value of largest size. A coupling is the size of eQVzz/h, for the isotope's tabulated quadrupole moment Q (Stone, IAEA, INDC(NDS)-0833, 2021). A site's number counts its element's sites in the structure's order.", "Spin–orbit coupling is left out, which can move the gradients at and beside W. In our tests it moved some heavy elements' by next to nothing, and Bi's in Bi₂Se₃ by over half.", "We haven't compared a gradient at W with measurement, so the known error doesn't cover it."], "caution": "Some of these results are doubtful; see the notes after them.", "structure": {"cell": {"a": 6.202, "b": 3.19, "c": 8.546}, "sites": [["Nb", "2a", 0, 0, 0], ["W", "4c", 0.2538, 0, 0.2902], ["Mo", "2b", 0.5, 0, 0.001], ["B", "2a", 0, 0, 0.7072], ["B", "2b", 0.5, 0, 0.7069], ["B", "4c", 0.2518, 0, 0.5875]], "relaxed_in": "r²SCAN", "starting_structure": "a calculated one, made by putting other elements into a structure from the Materials Project or the Crystallography Open Database and relaxing it with the learned potential PET-OMat"}, "values": {"sites": {"Nb": {"Vzz_1e21_V_per_m2": 0.91, "asymmetry": 0.44, "isotope": "93Nb", "quadrupole_coupling_size_MHz": 7.0, "highest_NQR_line_MHz": 1.15}, "W": {"Vzz_1e21_V_per_m2": 4.93, "asymmetry": 0.75}, "Mo": {"Vzz_1e21_V_per_m2": 3.26, "asymmetry": 0.52, "isotope": "95Mo", "quadrupole_coupling_size_MHz": 1.73, "highest_NQR_line_MHz": 0.497}, "B1": {"Vzz_1e21_V_per_m2": 0.26, "asymmetry": 0.92, "Vzz_axis": "along a", "isotope": "11B", "quadrupole_coupling_size_MHz": 0.257, "highest_NQR_line_MHz": 0.146}, "B2": {"Vzz_1e21_V_per_m2": -0.17, "asymmetry": 0.85, "Vzz_axis": "along b", "isotope": "11B", "quadrupole_coupling_size_MHz": 0.168, "highest_NQR_line_MHz": 0.093}, "B3": {"Vzz_1e21_V_per_m2": -0.27, "asymmetry": 0.86, "Vzz_axis": "along b", "isotope": "11B", "quadrupole_coupling_size_MHz": 0.262, "highest_NQR_line_MHz": 0.146}}}, "ground_state": {"method": "r²SCAN", "program": "dft", "energy_above_hull_meV_per_atom": 6, "magnetic_order": "none"}, "notes_on_the_results": {"notes": ["By Löwdin's projections, B1's p orbital along the axis of Vzz holds 0.83 electrons, and the two across it 0.92 each on average; B2's p orbital along the axis of Vzz holds 0.91 electrons, and the two across it 0.87 each on average; B3's p orbital along the axis of Vzz holds 0.92 electrons, and the two across it 0.86 each on average. These counts move charge from anions to cations, so they compare only between sites with like neighbours, and to about 0.03 electron. In our tests an imbalance of under 0.2 electron followed the gradient poorly.", "At Nb, W and Mo, a coarser mesh of k-points may change the gradient by up to a quarter, or by 0.04 × 10²¹ V/m² where it is small.", "Where the asymmetry is near 1, Vzz's sign and axis say little."]}, "run_times": {"this_property": ["r²SCAN single point with electric field gradients, 2 runs (8 atoms): 12 s (2,240 k-points) and 18 s (4,800 k-points) on 16 vCPUs (AMD EPYC).", "r²SCAN single point (8 atoms, 1,024 k-points): 29 s on 4 vCPUs (AMD EPYC).", "Together these used 9.9 vCPU-minutes."]}}